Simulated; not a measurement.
{"material": "amorphous Si₈₄Sr₁₆ oxide", "family": "silicate glasses and oxynitrides", "design": {"base": "Si", "second": "Sr", "second_percent": 16, "third": null, "third_percent": 0, "fourth": null, "fourth_percent": 0, "nitrogen": 0}, "nominal_atomic_percent": {"O": 64.79, "Si": 29.58, "Sr": 5.63}, "method": "One cell of this glass, which learned potentials quenched from the melt and DFT then relaxed. One cell's values scatter about the glass's. Springs kept the hot anions from pairing. So fast a quench leaves more disorder than a real glass has, and the composition may really crystallise or unmix. VASP then calculated the cells in r²SCAN+rVV10 at one k-point, without spin. A cell counts as relaxed if no force is over 0.15 eV/Å. A learned potential proposes how the ions follow a strain or a field, and directions in which it slides are pinned. That can leave one cell's modulus a fifth too high. The moduli are Voigt's averages, an upper bound. Neighbours are counted within 1.32 times the cation's usual distance to its three nearest anions, and their means are over the cations. The mean bond length averages each kind of bond's median. The formation energy is from the elements' crystals and molecules, whose runs had their own cutoff and k-meshes, with no correction. The electrons' responses are plain r²SCAN's. The spectrum is of independent electrons on a finer mesh, with the empty bands raised by HSE06's shift. Tauc's line is fitted where α is 30,000 to 200,000 per cm, and no gap is given where it ends well below the cells' lowest transitions. The index is at 633 nm, from ε∞ in a finite field, with that spectrum's dispersion.", "check_against_measurements": {"summary": "Against measurements on dense films and bulk glasses of oxides and oxynitrides, this method's mean error, and its root-mean-square error in a change, were: density 1% low and 5% (45 cases); Young's modulus 18% low and 21% (29 cases); index 1% high and 3% (34 cases); dielectric constant κ 3% low and 37% (76 cases); Tauc gap 13% low and 23% (31 cases, and 1 with no value). Over amorphous materials of all sorts, they were 1% high and 2% for 50 bond lengths, and 1% high and 13% for 53 coordination numbers. No formation energy or thermal conductivity was compared.", "properties": {"density": {"bar": "met", "least_change_taken_as_resolved": "12%"}, "Young's modulus": {"bar": "missed, with an error in a change of 21% (23% among films), against a bar of 11% and 64% for predicting no change", "least_change_taken_as_resolved": "26%"}, "refractive index": {"bar": "missed, with an error in a change of 4.1% among films, against a bar of 3.5% and 19% for predicting no change", "least_change_taken_as_resolved": "7%"}, "dielectric constant κ": {"bar": "missed, with an error in a change of 37% (45% among films), against a bar of 15% and 90% for predicting no change", "least_change_taken_as_resolved": "57%"}, "Tauc gap": {"bar": "missed, with an error in a change of 23%, against a bar of 9% and 39% for predicting no change", "least_change_taken_as_resolved": "26%"}, "mean bond length": {"bar": "missed, with an error in a change of 2.7% among films, against a bar of 2% and 22% for predicting no change", "least_change_taken_as_resolved": "4%"}, "mean coordination number": {"bar": "missed, with an error in a change of 13% (15% among films), against a bar of 10% and 69% for predicting no change", "least_change_taken_as_resolved": "17%"}}}, "atoms_in_the_cell": {"O": 65, "Si": 30, "Sr": 5}, "density_g_per_cm3": 2.607, "youngs_modulus_gpa": 60.68, "mean_coordination": 4.371, "mean_bond_length_angstrom": 1.835, "formation_energy_ev_per_atom": -3.043, "bulk_modulus_gpa": 38.981, "shear_modulus_gpa": 24.457, "failures": [], "structure_from_the_learned_potential": {"cubic_cell_side_angstrom": 11.455, "positions_angstrom": {"O": [[0.31, 2.595, 5.826], [4.991, 1.788, 6.348], [2.957, 0.006, 2.712], [5.167, 8.711, 2.044], [7.351, 1.674, 7.366], [5.713, 7.739, 8.368], [6.87, 3.431, 5.341], [9.411, 2.46, 8.791], [3.542, 3.19, 8.138], [2.878, 8.099, 0.963], [1.144, 4.8, 6.923], [1.615, 10.992, 5.041], [8.253, 5.549, 4.28], [2.515, 5.491, 8.988], [3.188, 6.085, 5.004], [2.791, 3.022, 5.731], [5.475, 5.774, 3.865], [9.883, 1.155, 6.564], [6.027, 10.197, 6.019], [3.917, 10.728, 0.245], [8.121, 3.253, 2.952], [4.257, 1.175, 9.967], [1.197, 4.552, 4.266], [3.644, 9.71, 6.947], [8.968, 11.27, 8.491], [7.413, 7.801, 3.015], [9.458, 3.388, 5.197], [7.973, 3.293, 0.291], [4.741, 6.24, 1.329], [0.292, 8.088, 1.226], [9.25, 10.473, 10.92], [1.076, 9.938, 7.528], [2.855, 10.554, 9.24], [10.505, 9.192, 8.972], [10.887, 1.718, 0.416], [11.344, 0.186, 9.762], [5.057, 7.965, 10.922], [3.414, 4.576, 2.835], [6.763, 10.333, 3.416], [10.327, 1.114, 3.965], [9.873, 7.095, 2.78], [3.299, 1.747, 0.88], [8.511, 10.079, 5.438], [9.282, 8.014, 0.409], [3.653, 3.732, 10.612], [5.371, 5.697, 6.587], [5.078, 7.901, 5.459], [3.97, 9.907, 4.358], [1.747, 6.63, 2.818], [0.828, 7.283, 8.19], [7.957, 5.568, 1.683], [5.869, 3.974, 1.917], [1.697, 9.214, 3.136], [5.425, 10.183, 9.568], [9.968, 9.776, 2.349], [1.418, 11.353, 0.538], [7.498, 8.672, 9.994], [1.686, 1.921, 10.327], [7.304, 9.671, 0.994], [7.596, 5.966, 8.174], [10.6, 8.43, 6.492], [5.162, 5.19, 9.077], [7.057, 0.89, 4.9], [11.313, 4.905, 9.136], [2.669, 0.821, 7.319]], "Si": [[2.9, 0.189, 1.154], [8.147, 3.926, 4.448], [4.132, 11.006, 10.109], [1.671, 8.034, 2.035], [1.011, 5.671, 8.345], [10.229, 8.334, 1.74], [3.259, 2.191, 10.789], [0.078, 8.659, 7.747], [8.378, 6.498, 2.951], [10.072, 10.664, 9.525], [2.525, 10.647, 7.638], [3.528, 2.154, 6.88], [7.163, 10.718, 4.949], [6.686, 9.103, 2.399], [7.481, 3.985, 1.6], [6.552, 1.972, 5.989], [0.545, 0.945, 11.108], [4.451, 7.772, 0.949], [4.782, 6.34, 5.227], [4.895, 5.115, 2.472], [6.025, 6.108, 8.037], [4.636, 9.429, 5.717], [1.371, 3.799, 5.669], [8.334, 9.184, 11.311], [2.515, 10.442, 3.895], [3.731, 4.456, 9.158], [10.338, 2.019, 5.245], [2.387, 5.478, 3.704], [5.87, 8.63, 9.718], [8.86, 1.326, 7.832]], "Sr": [[0.278, 2.555, 8.386], [8.325, 8.466, 7.228], [9.244, 0.876, 1.828], [8.908, 4.543, 9.838], [10.827, 10.149, 4.665]]}}, "structure_relaxed_by_dft": {"cubic_cell_side_angstrom": 11.391, "positions_angstrom": {"O": [[0.344, 2.562, 5.779], [4.992, 1.828, 6.343], [3.131, 11.273, 2.767], [5.095, 8.664, 2.036], [7.334, 1.646, 7.367], [5.675, 7.648, 8.289], [6.87, 3.483, 5.413], [9.433, 2.448, 8.747], [3.474, 3.162, 8.139], [2.828, 8.082, 0.891], [1.156, 4.747, 6.94], [1.51, 10.944, 4.95], [8.207, 5.587, 4.307], [2.552, 5.499, 8.976], [3.21, 6.154, 4.975], [2.809, 3.043, 5.694], [5.472, 5.737, 3.821], [9.829, 1.136, 6.493], [5.713, 10.364, 5.76], [3.984, 10.651, 0.257], [8.039, 3.276, 3.003], [4.315, 1.192, 9.944], [1.171, 4.621, 4.296], [3.607, 9.587, 6.955], [8.987, 11.202, 8.452], [7.363, 7.814, 2.989], [9.457, 3.424, 5.189], [7.96, 3.206, 0.361], [4.682, 6.204, 1.299], [0.225, 7.96, 1.078], [9.218, 10.396, 10.868], [1.064, 9.919, 7.504], [2.848, 10.53, 9.232], [10.472, 9.101, 8.937], [10.858, 1.707, 0.435], [11.358, 0.14, 9.763], [5.045, 7.926, 10.839], [3.354, 4.581, 2.845], [6.711, 10.374, 3.292], [10.23, 1.143, 3.895], [9.807, 7.039, 2.744], [3.388, 1.717, 0.954], [8.286, 9.969, 5.43], [9.152, 7.9, 0.363], [3.67, 3.728, 10.618], [5.342, 5.598, 6.55], [5.246, 7.853, 5.502], [3.612, 9.367, 4.351], [1.734, 6.68, 2.811], [0.857, 7.247, 8.109], [7.838, 5.543, 1.696], [5.783, 3.915, 1.881], [1.459, 9.265, 2.932], [5.416, 10.127, 9.446], [9.847, 9.696, 2.256], [1.484, 11.293, 0.644], [7.473, 8.622, 9.855], [1.745, 1.892, 10.342], [7.193, 9.604, 0.901], [7.599, 5.903, 8.11], [10.55, 8.405, 6.423], [5.194, 5.102, 9.045], [7.067, 0.966, 4.856], [11.289, 4.888, 9.156], [2.678, 0.807, 7.254]], "Si": [[2.994, 0.153, 1.22], [8.119, 3.963, 4.485], [4.164, 10.959, 10.06], [1.587, 8.013, 1.92], [1.04, 5.649, 8.341], [10.129, 8.249, 1.664], [3.313, 2.179, 10.801], [0.094, 8.618, 7.684], [8.297, 6.488, 2.941], [10.071, 10.58, 9.49], [2.527, 10.583, 7.63], [3.521, 2.16, 6.851], [7.023, 10.722, 4.859], [6.615, 9.091, 2.339], [7.404, 3.948, 1.626], [6.55, 1.997, 5.993], [0.603, 0.915, 11.113], [4.399, 7.738, 0.915], [4.819, 6.316, 5.199], [4.839, 5.082, 2.443], [6.021, 6.024, 7.983], [4.516, 9.298, 5.656], [1.374, 3.795, 5.651], [8.267, 9.118, 11.2], [2.384, 10.291, 3.837], [3.735, 4.426, 9.151], [10.295, 2.024, 5.195], [2.362, 5.533, 3.708], [5.841, 8.57, 9.613], [8.856, 1.314, 7.798]], "Sr": [[0.362, 2.534, 8.38], [8.301, 8.303, 7.17], [9.119, 0.95, 1.759], [8.911, 4.5, 9.844], [10.635, 10.12, 4.586]]}}, "run_times": ["melt and quench on the learned potential PET-MAD-S 1.6 (with VASP's single points, to correct its pressure), 6 runs (99 to 102 atoms): 6,354 to 8,133 s each on 4 vCPUs (AMD EPYC).", "r²SCAN+rVV10 relaxation in VASP, 6 runs (99 to 102 atoms): 278 to 2,191 s each on 16 vCPUs (AMD EPYC, Intel Xeon).", "r²SCAN response to a field in VASP, 4 runs (99 to 102 atoms): 876 to 2,063 s each on 16 vCPUs (AMD EPYC, Intel Xeon).", "r²SCAN+rVV10 force constants in VASP, 4 runs (99 to 102 atoms): 522 to 1,499 s each on 16 vCPUs (AMD EPYC).", "r²SCAN+rVV10 elastic constants in VASP, 6 runs (99 to 102 atoms): 697 to 1,445 s each on 16 vCPUs (AMD EPYC, Intel Xeon).", "HSE06 levels in VASP, 4 runs (99 to 102 atoms): 165 to 234 s each on 16 vCPUs (AMD EPYC).", "r²SCAN optical spectrum in VASP, 4 runs (99 to 102 atoms): 609 to 778 s each on 16 vCPUs (AMD EPYC).", "r²SCAN response to a field in VASP (again, by damped steps, as the Born charges had missed their sum rule), 2 runs (99 to 102 atoms): 2,618 to 2,624 s each on 16 vCPUs (AMD EPYC)."]}